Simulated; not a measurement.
{"formula": "Zr6RuIr5", "space_group": "P2/m", "property": "relaxed structure and formation energy", "method": {"name": "r²SCAN", "program": "dft", "known_error": "On alloys and other crystals with few anions or none in our tests, it missed measured formation enthalpies by 0.05 eV per atom and volumes by 1.5% on average. Its competing phases and elements may have used any of our builds. Put on one zero, their energies agreed within 0.13 meV per atom in nine of ten, but about one magnetic run in fifty ended in another state."}, "notes": ["The values with spin–orbit coupling rest on a further run, with no atom moved. All the others leave it out.", "The hull is built from a list of measured and predicted phases of these elements, in the same method. Most of those were relaxed by a learned potential and then loosely by DFT, which in a few left the potential's cell as it was.", "In our tests the cohesive energies of 22 transition metals missed by 0.4 eV per atom on average, and a compound carries its elements' errors in proportion.", "The states at the Fermi level are averaged over about 0.1 eV.", "A label such as Zr1 counts that element's sites, in the structure's order.", "The formation energy is relative to ω-Zr (lower in r²SCAN than its usual form), hcp Ru and fcc Ir.", "Our list of phases has no other structure of this formula, so none was compared."], "values": {"formation_energy_eV_per_atom": -0.851, "energy_above_hull_meV_per_atom": 79, "cohesive_energy_eV_per_atom": 7.19, "band_gap_eV": 0.0, "states_at_fermi_level_per_eV_per_atom": 0.63, "unenhanced_sommerfeld_coefficient_mJ_per_K2_per_mol_of_atoms": 1.49, "density_g_per_cm3": 12.57, "volume_Å3_per_atom": 17.72, "magnetic_order": "none", "formation_energy_with_spin_orbit_eV_per_atom": -0.843, "band_gap_with_spin_orbit_eV": 0.0, "states_at_fermi_level_with_spin_orbit_per_eV_per_atom": 0.6, "dimensions_of_bonding": 3, "is_polar": false, "nearest_neighbours_Å": {"Zr–Ir": 2.74, "Zr–Ru": 2.85}, "neighbours": {"Zr1": "6 Ir (2 at 2.74, 2 at 2.75 and 2 at 2.85 Å), 2 Ru at 2.85 Å and 6 Zr (2 at 3.13 and 4 at 3.39 Å)", "Zr2": "7 Ir at 2.78 to 2.95 Å, 1 Ru at 2.87 Å and 6 Zr at 3.03 to 3.61 Å", "Ru": "8 Zr (4 at 2.85 and 4 at 2.87 Å) and 6 Ir (2 at 3.13, 2 at 3.22 and 2 at 3.34 Å)", "Ir1": "8 Zr (4 at 2.85 and 4 at 2.87 Å), 2 Ru at 3.13 Å and 4 Ir (2 at 3.22 and 2 at 3.36 Å)", "Ir2": "8 Zr at 2.74 to 2.95 Å, 3 Ir (2 at 3.13 and 1 at 3.19 Å) and 2 Ru at 3.22 and 3.34 Å", "Ir3": "8 Zr at 2.75 to 2.95 Å and 5 Ir at 3.13 to 3.36 Å"}, "lowest_mixture_of_other_formulas": [{"formula": "ZrIr", "space_group": "Cmcm", "share_of_atoms": 0.833, "formation_energy_eV_per_atom": -0.972, "structure_is_from": "the Materials Project"}, {"formula": "ZrRu", "space_group": "Pm-3m", "share_of_atoms": 0.167, "formation_energy_eV_per_atom": -0.72, "structure_is_from": "the Materials Project"}], "energy_above_that_mixture_meV_per_atom": 79}, "structure": {"cell": {"a": 4.775, "b": 6.259, "c": 7.389, "beta": 105.58}, "sites": [["Zr", "2i", 0, 0.2501, 0], ["Zr", "4o", 0.3592, 0.2499, 0.6613], ["Ru", "1d", 0.5, 0, 0], ["Ir", "1e", 0.5, 0.5, 0], ["Ir", "2m", 0.1147, 0, 0.3163], ["Ir", "2n", 0.1113, 0.5, 0.3174]], "relaxed_in": "r²SCAN", "before_relaxation": {"source": "a calculated one from the Alexandria database", "space_group": "P2/m", "cell": {"a": 4.675, "b": 6.616, "c": 7.195, "beta": 103.63}, "sites": [["Zr", "2i", 0, 0.2496, 0], ["Zr", "4o", 0.3453, 0.2481, 0.6646], ["Ru", "1d", 0.5, 0, 0], ["Ir", "1e", 0.5, 0.5, 0], ["Ir", "2m", 0.1382, 0, 0.3212], ["Ir", "2n", 0.15, 0.5, 0.3287]]}}, "notes_on_the_results": {"notes": ["DFT reaches this structure both by itself and after a learned potential has taken the relaxation's first steps. No distortion of lower symmetry was looked for, except any that an order of spins or orbitals brings, so the crystal may be unstable against one.", "No lower state came from starting with parallel spins."]}, "run_times": {"relaxation_and_ground_state": ["The learned potential PET-MAD, first guess at the structure, which DFT may not use (12 atoms): 9 s on 4 vCPUs (AMD EPYC).", "r²SCAN single point, 3 runs (12 atoms): from 29 s (144 k-points, light settings) to 45 s (48 k-points, spin-polarised) on 4 vCPUs (Intel Xeon), summing to 1.9 min.", "r²SCAN single point, 3 runs (12 atoms): from 21 s to 24 s (both of those: 144 k-points, spin-polarised, light settings) on 16 vCPUs (Intel Xeon), summing to 68 s.", "r²SCAN relaxation, 4 runs (12 atoms): from 13 s (180 k-points, 8 steps) to 58 s (420 k-points, 6 steps) on 16 vCPUs, summing to 2.1 min.", "r²SCAN single point with band energies (12 atoms, 216 k-points, bands at 320 k-points): 28 s on 16 vCPUs (Intel Xeon).", "r²SCAN single point with density of states (12 atoms, 96 k-points, 768-point k-mesh for the density of states): 20 s on 16 vCPUs (Intel Xeon).", "r²SCAN+SOC single point with density of states (12 atoms, 96 k-points, 768-point k-mesh for the density of states): 59 s on 16 vCPUs (Intel Xeon).", "Together these used 89 vCPU-minutes."]}}